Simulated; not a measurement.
{"formula": "Pt2CoGe", "space_group": "Fmmm", "property": "electric field gradients and quadrupole couplings", "method": {"name": "r²SCAN", "program": "dft", "known_error": "These runs use the DFT code's usual PAW data, as the ground state did."}, "notes": ["The gradients are for atoms at rest. Vzz is the tensor's principal value of largest size. A coupling is the size of eQVzz/h, for the isotope's tabulated quadrupole moment Q (Stone, IAEA, INDC(NDS)-0833, 2021). A site's number counts its element's sites in the structure's order.", "Spin–orbit coupling is left out, which can move the gradients at and beside Pt. In our tests it moved some heavy elements' by next to nothing, and Bi's in Bi₂Se₃ by over half.", "The gradients are those of the magnetic state, whose order, uneven filling of the orbitals or slight distortion can give a site a gradient or an asymmetry that the structure's symmetry forbids. Where it makes a site's atoms differ, the largest is given. An NQR line leaves out the hyperfine field of that order, which would split it.", "The remaining notes are on the crystal's structure and ground state.", "r²SCAN puts the magnetic metals Cr, Fe and Co too low in energy beside many of their compounds, so one that has been made can seem unstable, most of all where that element is among its competing phases.", "r²SCAN can give a metal moments that are too large, or that the real one lacks, and can choose the wrong order."], "caution": "Some of these results are doubtful; see the notes after them.", "values": {"sites": {"Pt1": {"Vzz_1e21_V_per_m2": -17.5, "asymmetry": 0.56, "Vzz_axis": "along c"}, "Pt2": {"Vzz_1e21_V_per_m2": -13.7, "asymmetry": 0.58, "Vzz_axis": "along b"}, "Co": {"Vzz_1e21_V_per_m2": 1.09, "asymmetry": 0.55, "isotope": "59Co", "quadrupole_coupling_size_MHz": 11.1, "highest_NQR_line_MHz": 2.3}, "Ge": {"Vzz_1e21_V_per_m2": -5.19, "asymmetry": 0.61, "isotope": "73Ge", "quadrupole_coupling_size_MHz": 24.6, "highest_NQR_line_MHz": 3.97}}}, "structure": {"cell": {"a": 7.477, "b": 7.57, "c": 7.973}, "sites": [["Pt", "8f", 0.25, 0.25, 0.25], ["Pt", "8g", 0.1943, 0, 0], ["Co", "8h", 0, 0.3076, 0], ["Ge", "8i", 0, 0, 0.2589]], "relaxed_in": "r²SCAN", "starting_structure": "a calculated one from the Alexandria database"}, "ground_state": {"method": "r²SCAN", "program": "dft", "energy_above_hull_meV_per_atom": 90, "magnetic_order": "antiferromagnetic"}, "notes_on_the_results": {"notes": ["By Löwdin's projections in the DFT code, Pt1's d orbitals hold 9.02 electrons, and dxy + dx²−y² − (dxz + dyz)/2 − dz² is −0.05, with z along the axis of Vzz; Pt2's d orbitals hold 9.02 electrons, and dxy + dx²−y² − (dxz + dyz)/2 − dz² is −0.09, with z along the axis of Vzz. These counts move charge from anions to cations, so they compare only between sites with like neighbours, and to about 0.03 electron. A positive imbalance makes Vzz more positive, but uneven p orbitals, which aren't counted, often outweigh it.", "The gradient at Pt1 and Pt2 is what is left of large parts that cancel.", "At Co and Ge, a coarser mesh of k-points may change the gradient by up to a quarter, or by 0.04 × 10²¹ V/m² where it is small.", "We haven't compared a gradient at Pt1 and Pt2 with measurement, so the known error doesn't cover it."]}, "run_times": {"this_property": ["r²SCAN single point with electric field gradients (16 atoms, 810 k-points, spin-polarised): 4.2 min on 16 vCPUs (Intel Xeon).", "r²SCAN single point with electric field gradients on a coarser k-mesh as a check (16 atoms, 392 k-points, spin-polarised): 1.7 min on 16 vCPUs (Intel Xeon).", "r²SCAN single point, with its SCF unconverged (16 atoms, 392 k-points, spin-polarised): 5.0 min on 16 vCPUs (AMD EPYC).", "r²SCAN single point (16 atoms, 392 k-points, spin-polarised): 4.0 min on 32 vCPUs (AMD EPYC).", "Together these used 5.0 vCPU-hours."]}}